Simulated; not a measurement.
{"formula": "C11H11ClN2O3", "space_group": "P-1", "property": "spin–orbit splittings at the band edges", "method": {"name": "r²SCAN with spin–orbit coupling", "program": "dft", "known_error": "In our tests on 11 semiconductors with no atom heavier than tellurium, r²SCAN's split-off energies were typically 5% under the measured ones (in Carrier and Wei, arXiv:cond-mat/0403409), while its gaps are usually too narrow, and its spin splittings have had only one test against measurement (Sakano et al., arXiv:1205.3005)."}, "notes": ["The bands, and so the gap, were made self-consistent with spin–orbit coupling, with no atom moved.", "The crystal has an inversion, which with time reversal keeps every level twofold, so no band's spins are split.", "Coordinates of k are in the reciprocal axes of the conventional cell.", "The remaining notes are on the crystal's structure and ground state.", "In a crystal of molecules, the gap in r²SCAN+rVV10 was typically 35 to 45% narrower than by G₀W₀ in our tests."], "caution": "The crystal's structure or ground state is in some doubt; see the notes after the results.", "structure": {"cell": {"a": 7.387, "b": 8.297, "c": 9.36, "alpha": 82.67, "beta": 75.97, "gamma": 71.91}, "sites": [["C", "2i", 0.0283, 0.1377, 0.1688], ["C", "2i", 0.0287, 0.9826, 0.7269], ["C", "2i", 0.0674, 0.6889, 0.8174], ["C", "2i", 0.181, 0.9258, 0.6063], ["C", "2i", 0.2191, 0.6355, 0.6967], ["C", "2i", 0.2406, 0.0502, 0.4951], ["C", "2i", 0.252, 0.4613, 0.3444], ["C", "2i", 0.2603, 0.2813, 0.3859], ["C", "2i", 0.2761, 0.7538, 0.5897], ["C", "2i", 0.2688, 0.3467, 0.7865], ["C", "2i", 0.2857, 0.9253, 0.0344], ["H", "2i", 0.0433, 0.883, 0.2645], ["H", "2i", 0.0186, 0.6006, 0.9016], ["H", "2i", 0.1056, 0.5448, 0.3833], ["H", "2i", 0.1164, 0.3502, 0.8008], ["H", "2i", 0.1939, 0.8486, 0.0238], ["H", "2i", 0.2963, 0.3687, 0.8908], ["H", "2i", 0.352, 0.8768, 0.1296], ["H", "2i", 0.3539, 0.495, 0.3935], ["H", "2i", 0.3626, 0.224, 0.7481], ["H", "2i", 0.3944, 0.7115, 0.4959], ["H", "2i", 0.3981, 0.9212, 0.9344], ["O", "2i", 0.1751, 0.0996, 0.0486], ["O", "2i", 0.3178, 0.4698, 0.674], ["O", "2i", 0.3872, 0.1603, 0.3009], ["N", "2i", 0.1647, 0.2231, 0.5059], ["N", "2i", 0.3734, 0.0054, 0.3742], ["Cl", "2i", 0.3237, 0.5002, 0.1499]], "relaxed_in": "r²SCAN+rVV10", "starting_structure": "a measured one from the Crystallography Open Database"}, "values": {"r²SCAN_gap_without_the_coupling_eV": 2.99, "r²SCAN_gap_with_the_coupling_eV": 2.99, "valence_top_at": "near k = (0.08, −0.42, 0.08)", "conduction_bottom_at": "zone-boundary point k = (0.5, 0.5, 0.5)", "valence_spin_splitting_meV": 0, "valence_spin_splitting_coefficient_α_eV_Å": 0, "conduction_spin_splitting_meV": 0, "conduction_spin_splitting_coefficient_α_eV_Å": 0}, "ground_state": {"method": "r²SCAN+rVV10", "program": "dft", "energy_above_hull_meV_per_atom": 345, "magnetic_order": "none"}, "notes_on_the_results": {"notes": ["Without the coupling, neither edge is a threefold level that lies clear of the other bands, so no split-off energy is given.", "The remaining notes are on the crystal's structure and ground state.", "Its volume ends 8% smaller and its cell's a ends 6% shorter than in the measured structure from which it began. The calculation leaves out thermal and zero-point expansion."]}, "run_times": {"this_property": ["r²SCAN single point, 2 runs (56 atoms): 7 s (3×3×3 k-mesh) and 15 s (80 k-points) on 16 vCPUs (AMD EPYC).", "r²SCAN single point with band energies, 2 runs (56 atoms, 3×3×3 k-mesh): 19 s (bands at 74 k-points) and 28 s (bands at 108 k-points) on 16 vCPUs (AMD EPYC).", "r²SCAN+SOC single point with band energies (56 atoms, 3×3×3 k-mesh, with a search for the band edges over many further k-points): 29 s on 16 vCPUs (AMD EPYC).", "Together these used 26 vCPU-minutes."]}}